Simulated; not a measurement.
{"formula": "RbLaMo2O8", "space_group": "P4/nnc", "property": "refractive index and optical absorption", "method": {"name": "r²SCAN by independent particles, moved to HSE06's gap, without excitons, local fields, phonons or spin–orbit coupling", "program": "our DFT code", "known_error": "In our tests on 54 crystals with direct gaps over 1.2 eV, it missed the refractive index measured below the gap by 3% on average, while Abbe numbers were about a quarter too high, and absorption near the edge was often only half the measured."}, "notes": ["r²SCAN misplaces the f levels of La, so the transitions from or to them are unreliable.", "The onsets share the error of HSE06's gap. In our tests on 35 oxides of early transition metals to which it gave over 4 eV, HSE06's gap was always wider than the measured one, mostly an edge of absorption, by 1.0 eV on average.", "The remaining notes are on the crystal's structure and ground state.", "In a wide-gap oxide of Ti, V, Nb, Ta, Mo or W, the gap in r²SCAN is typically 0 to 15% below the measured edge of absorption, by our tests."], "structure": {"origin_choice": 2, "cell": {"a": 6.376, "c": 9.695}, "sites": [["Rb", "2a", 0.25, 0.25, 0.25], ["La", "2b", 0.25, 0.25, 0.75], ["Mo", "4d", 0.25, 0.75, 0], ["O", "16k", 0.0597, 0.6346, 0.1091]], "relaxed_in": "r²SCAN", "starting_structure": "a calculated one from the Materials Project"}, "values": {"refractive_index_at_long_wavelengths": 1.95, "electronic_permittivity": 3.8, "refractive_index_at_589_nm": 1.99, "refractive_index_at_589_nm_by_polarisation": {"across c": 1.98, "along c": 2.02}, "birefringence_at_long_wavelengths": 0.031, "birefringence_at_589_nm": 0.034, "abbe_number": 31, "onset_of_direct_absorption_at_1_per_μm_eV": 5.46, "onset_above_band_gap_eV": 0.15, "onset_of_direct_absorption_at_10_per_μm_eV": 5.61, "direct_absorption_at_589_nm_per_μm": 0, "efficiency_of_an_ideal_solar_cell_0.5_μm_thick_by_direct_absorption_percent": 0.0}, "ground_state": {"method": "r²SCAN", "program": "our DFT code", "energy_above_hull_meV_per_atom": 0, "magnetic_order": "none"}, "notes_on_the_results": {"notes": ["Every transition is moved up by 1.06 eV, which makes the least direct gap 5.32 eV, as in HSE06. That is also its band gap, to within 0.02 eV.", "The transition across r²SCAN's least direct gap, at Γ, is forbidden or nearly so: its Kane energy 2|p|²/m is under 0.01 eV. The first transition at that point whose mean Kane energy is 1 eV or more lies 0.55 eV higher.", "The polarisations' onsets lie close together: their spread, from where one reaches 1 per μm to where all do, is 0.05 eV.", "Up to 12 eV, the mean ε₂, smoothed, has peaks of 8.7 at 6.3 eV and 6.1 at 8.9 eV.", "The remaining notes are on the crystal's structure and ground state.", "An estimate puts this formula's other structure higher. It rests on a stored DFT result in VASP's r²SCAN, shifted by a fit to the scale of our DFT code's r²SCAN. Only the shift depends on a structure that a learned potential relaxed."]}, "run_times": {"this_property": ["Our DFT code, HSE06 single point with band energies (24 atoms, 18 k-points, bands at 7 k-points): 42 s on 16 vCPUs (AMD EPYC).", "Our DFT code, r²SCAN single point with independent-particle optics, 2 runs (24 atoms, 36 k-points): 29 s (1 k-point for the optics, 89 empty bands) and 4.1 min (125 empty bands) on 4 vCPUs (AMD EPYC).", "Together these used 30 vCPU-minutes."]}}